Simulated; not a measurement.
{"material": "amorphous Al₂Si₂O₇ on monolayer MoS₂", "family": "amorphous insulators on monolayer channels", "design": {"channel": "MoS2", "host": "Al", "guest": "Si", "share": 0.5, "nitrogen": 0}, "what": "one cell of amorphous Al₂Si₂O₇", "formula": "Al22O77Si22", "method": "Quenched from the melt with the learned potential PET-MAD, which also gave the vibrations, and relaxed with its cell in r²SCAN (our DFT code). The gap with vibrations is from one snapshot, so its difference from the gap at rest is noisy. A gap is at Γ. It passes over one filled level for every 20 anions, and up to as many empty ones that are spread over fewer than ten atoms. The optical permittivity is from r²SCAN in VASP.", "check_against_measurements": {"summary": "This method failed its check, against 20 barriers for holes by photoemission on MoS₂ and WS₂ of one or more layers. A change of insulator was 1.31 eV off (root mean square), where 0.5 was allowed and predicting no change gives 1.28. The values were 1.0 eV off, and the worst, one each of TiO₂ and ZnO, 2.5 eV. Three changes of channel on silica were 0.95 eV off, against 0.57. Six conduction edges by internal photoemission were from 0.4 eV too low to 1.4 eV too high. These figures are from before hydrogen was tethered to the anions in the melt. The channel's gap, which the barrier for electrons subtracts, is unchecked, as are the density, the permittivity and the bonds.", "properties": {}}, "caveats": ["By our own rule, a cell is partly crystallised if its cations' strongest Bragg peak is over half a perfect crystal's. Glassy ones have 0.15 to 0.4 of it, and some lie between.", "The hybrid's gaps of these glasses can miss those of real films by about 2 eV either way. Silica's is 9.9 eV against a measured 8.9 (Afanas'ev and Stesmans, 2000)."], "quench_ps": 13.8, "partly_crystallised": false, "density_g_cm3": 2.467, "optical_permittivity_zz": 2.344, "gap_ev": {"r2scan": 4.843, "hse06": 5.933, "dielectric_dependent_pbe0": 8.478, "dielectric_dependent_pbe0_with_vibrations": 8.279}, "cations": {"Al": {"anions_around": 4.273, "median_bond_angstrom": 1.786}, "Si": {"anions_around": 4.0, "median_bond_angstrom": 1.616}}, "largest_force_left_ev_angstrom": 0.04, "structure_from_learned_potential": {"lattice_angstrom": [[11.82, 0.0, 0.0], [0.0, 11.82, 0.0], [0.0, 0.0, 11.82]], "sites_fractional": [["O", 0.5412, 0.8563, 0.3006], ["O", 0.8917, 0.0952, 0.8851], ["O", 0.8248, 0.5154, 0.6546], ["Si", 0.5342, 0.7153, 0.6519], ["Si", 0.4477, 0.1425, 0.1877], ["Si", 0.9334, 0.0317, 0.531], ["Al", 0.5537, 0.871, 0.8037], ["O", 0.558, 0.4483, 0.403], ["O", 0.8703, 0.7032, 0.1879], ["O", 0.6935, 0.1548, 0.8081], ["Si", 0.2239, 0.2808, 0.1898], ["Al", 0.6981, 0.1703, 0.1159], ["O", 0.101, 0.691, 0.343], ["Si", 0.485, 0.5977, 0.065], ["O", 0.8732, 0.9201, 0.0195], ["O", 0.5126, 0.1347, 0.9264], ["Al", 0.0038, 0.2817, 0.7302], ["O", 0.2749, 0.4802, 0.7181], ["Al", 0.9195, 0.7762, 0.0697], ["O", 0.0241, 0.6846, 0.5484], ["O", 0.9513, 0.3828, 0.0303], ["Al", 0.8045, 0.3727, 0.651], ["Al", 0.4568, 0.5513, 0.4919], ["O", 0.8443, 0.0638, 0.4286], ["Al", 0.0064, 0.3557, 0.4704], ["O", 0.7775, 0.5167, 0.0142], ["Al", 0.1642, 0.7459, 0.227], ["O", 0.1705, 0.3079, 0.0705], ["O", 0.6813, 0.3338, 0.5796], ["O", 0.6321, 0.0606, 0.6459], ["O", 0.3077, 0.8103, 0.2605], ["O", 0.2224, 0.9715, 0.1073], ["Al", 0.5528, 0.1051, 0.7836], ["O", 0.5155, 0.4994, 0.1647], ["O", 0.0689, 0.9392, 0.9189], ["O", 0.5078, 0.7312, 0.7845], ["O", 0.958, 0.8962, 0.5438], ["Al", 0.1528, 0.103, 0.3931], ["O", 0.4705, 0.9871, 0.7732], ["O", 0.2693, 0.1304, 0.4815], ["O", 0.9693, 0.7141, 0.9438], ["O", 0.5075, 0.2347, 0.4553], ["Al", 0.2071, 0.4256, 0.4102], ["Si", 0.5744, 0.9658, 0.5635], ["Si", 0.3533, 0.4192, 0.6268], ["Si", 0.5673, 0.5327, 0.2876], ["O", 0.9666, 0.0047, 0.2559], ["Si", 0.6093, 0.3239, 0.4645], ["O", 0.6942, 0.579, 0.2746], ["O", 0.8586, 0.3058, 0.7819], ["O", 0.3682, 0.5814, 0.9934], ["O", 0.5715, 0.1958, 0.1843], ["Si", 0.0585, 0.7212, 0.8434], ["O", 0.3328, 0.2857, 0.6308], ["Si", 0.538, 0.0249, 0.0014], ["Al", 0.727, 0.8981, 0.969], ["Si", 0.7662, 0.6304, 0.6896], ["O", 0.8899, 0.6052, 0.3845], ["O", 0.3171, 0.4774, 0.4928], ["O", 0.7451, 0.6293, 0.8244], ["O", 0.068, 0.8156, 0.1279], ["O", 0.6763, 0.0419, 0.0416], ["O", 0.9321, 0.3083, 0.3558], ["Si", 0.9674, 0.0167, 0.9691], ["Al", 0.2085, 0.2167, 0.5912], ["O", 0.1113, 0.1937, 0.6941], ["O", 0.0209, 0.0943, 0.0653], ["O", 0.0352, 0.8103, 0.74], ["O", 0.1491, 0.1784, 0.2541], ["O", 0.1467, 0.307, 0.4817], ["O", 0.7137, 0.9214, 0.8174], ["Si", 0.7151, 0.6262, 0.9555], ["O", 0.2111, 0.6389, 0.1378], ["O", 0.8071, 0.1668, 0.2271], ["O", 0.8754, 0.0703, 0.6482], ["Si", 0.2376, 0.6181, 0.009], ["Al", 0.1537, 0.8724, 0.0164], ["O", 0.7582, 0.275, 0.015], ["O", 0.7429, 0.7698, 0.3627], ["Al", 0.4465, 0.7511, 0.2672], ["O", 0.4813, 0.46, 0.6126], ["O", 0.5791, 0.8486, 0.6353], ["O", 0.1686, 0.5122, 0.9527], ["O", 0.1755, 0.9819, 0.3117], ["O", 0.7395, 0.9628, 0.2577], ["Al", 0.0933, 0.0426, 0.1848], ["Al", 0.8032, 0.2143, 0.8823], ["O", 0.3983, 0.072, 0.3], ["Si", 0.0195, 0.6254, 0.4263], ["Al", 0.1578, 0.4913, 0.7985], ["Al", 0.4139, 0.1206, 0.4486], ["Al", 0.087, 0.3833, 0.9821], ["O", 0.454, 0.0025, 0.5204], ["O", 0.0459, 0.0975, 0.4915], ["O", 0.705, 0.2944, 0.3707], ["Si", 0.6664, 0.8809, 0.3437], ["Al", 0.3024, 0.9584, 0.2379], ["O", 0.1889, 0.7379, 0.9338], ["O", 0.4423, 0.6819, 0.5597], ["Si", 0.8232, 0.3989, 0.061], ["O", 0.9426, 0.3353, 0.5985], ["O", 0.2341, 0.3867, 0.2743], ["O", 0.5626, 0.8952, 0.9597], ["O", 0.0771, 0.3693, 0.8309], ["O", 0.8403, 0.7417, 0.6578], ["Al", 0.76, 0.0387, 0.7313], ["Si", 0.8017, 0.6653, 0.2971], ["O", 0.4754, 0.6225, 0.3467], ["O", 0.749, 0.7506, 0.007], ["O", 0.4781, 0.7138, 0.1313], ["Si", 0.8148, 0.2949, 0.295], ["O", 0.7951, 0.384, 0.1938], ["O", 0.6613, 0.9478, 0.4611], ["Si", 0.9657, 0.784, 0.6227], ["Si", 0.8459, 0.0412, 0.295], ["O", 0.07, 0.4936, 0.4364], ["O", 0.4496, 0.0273, 0.1075], ["O", 0.6456, 0.6393, 0.625], ["O", 0.584, 0.5955, 0.9731], ["O", 0.3515, 0.2334, 0.1627], ["O", 0.078, 0.6077, 0.7746]]}, "structure_after_r2scan": {"lattice_angstrom": [[11.642, -0.143, -0.257], [-0.143, 11.883, 0.276], [-0.257, 0.276, 11.901]], "sites_fractional": [["O", 0.5437, 0.8623, 0.3044], ["O", 0.8773, 0.0893, 0.8814], ["O", 0.8097, 0.5125, 0.6667], ["Si", 0.5227, 0.7158, 0.6542], ["Si", 0.4497, 0.1425, 0.1811], ["Si", 0.9367, 0.0306, 0.5384], ["Al", 0.5434, 0.8724, 0.7992], ["O", 0.5567, 0.4476, 0.4122], ["O", 0.8698, 0.6952, 0.1851], ["O", 0.6886, 0.1605, 0.7962], ["Si", 0.2287, 0.2808, 0.1947], ["Al", 0.7012, 0.1674, 0.112], ["O", 0.1053, 0.6994, 0.3475], ["Si", 0.487, 0.6019, 0.0752], ["O", 0.8674, 0.9142, 0.0208], ["O", 0.5073, 0.1304, 0.9097], ["Al", 0.0131, 0.286, 0.731], ["O", 0.2735, 0.4752, 0.7153], ["Al", 0.9136, 0.7683, 0.0635], ["O", 0.0278, 0.6868, 0.5507], ["O", 0.9538, 0.3836, 0.024], ["Al", 0.808, 0.372, 0.6509], ["Al", 0.4628, 0.5525, 0.5033], ["O", 0.8481, 0.0767, 0.4347], ["Al", 0.009, 0.363, 0.4728], ["O", 0.7793, 0.514, 0.999], ["Al", 0.1631, 0.742, 0.225], ["O", 0.1708, 0.3074, 0.0745], ["O", 0.689, 0.3254, 0.5724], ["O", 0.6365, 0.0568, 0.6392], ["O", 0.3111, 0.8066, 0.251], ["O", 0.2175, 0.9771, 0.109], ["Al", 0.5476, 0.1046, 0.7699], ["O", 0.5044, 0.5002, 0.1768], ["O", 0.0606, 0.946, 0.9182], ["O", 0.4982, 0.7302, 0.7852], ["O", 0.9521, 0.8943, 0.5406], ["Al", 0.1528, 0.0901, 0.3943], ["O", 0.4619, 0.9872, 0.7583], ["O", 0.2736, 0.1307, 0.4795], ["O", 0.9641, 0.7117, 0.9402], ["O", 0.5082, 0.2307, 0.4497], ["Al", 0.2119, 0.4241, 0.4093], ["Si", 0.5832, 0.9603, 0.5584], ["Si", 0.355, 0.4149, 0.6322], ["Si", 0.5644, 0.5333, 0.2969], ["O", 0.9737, 0.0199, 0.2712], ["Si", 0.6121, 0.3204, 0.4583], ["O", 0.6953, 0.5726, 0.2798], ["O", 0.8669, 0.3014, 0.7798], ["O", 0.3656, 0.601, 0.0036], ["O", 0.5767, 0.1949, 0.1761], ["Si", 0.0563, 0.721, 0.8448], ["O", 0.3352, 0.2812, 0.6358], ["Si", 0.5335, 0.0266, 0.9952], ["Al", 0.7178, 0.8947, 0.9694], ["Si", 0.7558, 0.629, 0.689], ["O", 0.8942, 0.6041, 0.3883], ["O", 0.3233, 0.4735, 0.4953], ["O", 0.7281, 0.6372, 0.8196], ["O", 0.065, 0.8135, 0.1245], ["O", 0.6744, 0.0419, 0.0396], ["O", 0.9294, 0.3175, 0.3596], ["Si", 0.9585, 0.0141, 0.9693], ["Al", 0.2085, 0.2098, 0.5888], ["O", 0.1137, 0.1964, 0.6947], ["O", 0.0105, 0.0909, 0.0659], ["O", 0.0339, 0.8112, 0.7391], ["O", 0.1543, 0.1744, 0.2563], ["O", 0.1469, 0.3077, 0.4823], ["O", 0.7053, 0.9243, 0.82], ["Si", 0.7087, 0.6241, 0.9506], ["O", 0.2008, 0.6329, 0.1423], ["O", 0.8092, 0.174, 0.2292], ["O", 0.881, 0.0621, 0.6534], ["Si", 0.2321, 0.6234, 0.0156], ["Al", 0.1492, 0.8787, 0.017], ["O", 0.7592, 0.2728, 0.0082], ["O", 0.7482, 0.767, 0.3536], ["Al", 0.4531, 0.7528, 0.2687], ["O", 0.4851, 0.4606, 0.6273], ["O", 0.5735, 0.8473, 0.6393], ["O", 0.1723, 0.5149, 0.9553], ["O", 0.1809, 0.9749, 0.3148], ["O", 0.7437, 0.9707, 0.2658], ["Al", 0.0937, 0.0446, 0.1854], ["Al", 0.7991, 0.2148, 0.8781], ["O", 0.4015, 0.0683, 0.2927], ["Si", 0.0268, 0.6287, 0.4309], ["Al", 0.1647, 0.4966, 0.8003], ["Al", 0.4153, 0.1155, 0.4401], ["Al", 0.0904, 0.3846, 0.9811], ["O", 0.4637, 0.9934, 0.5014], ["O", 0.0577, 0.0888, 0.5021], ["O", 0.6991, 0.303, 0.3582], ["Si", 0.6741, 0.8796, 0.3476], ["Al", 0.3029, 0.9556, 0.2388], ["O", 0.1839, 0.7444, 0.9391], ["O", 0.4276, 0.6801, 0.5621], ["Si", 0.825, 0.3975, 0.0516], ["O", 0.9485, 0.35, 0.6009], ["O", 0.2393, 0.384, 0.2775], ["O", 0.5524, 0.8969, 0.9574], ["O", 0.0852, 0.3711, 0.8326], ["O", 0.8389, 0.734, 0.6523], ["Al", 0.7635, 0.0421, 0.7368], ["Si", 0.8039, 0.662, 0.2961], ["O", 0.4819, 0.6255, 0.3551], ["O", 0.7455, 0.7459, 0.0028], ["O", 0.4986, 0.7151, 0.141], ["Si", 0.8127, 0.3018, 0.2908], ["O", 0.7979, 0.3871, 0.1829], ["O", 0.6778, 0.9297, 0.4705], ["Si", 0.9651, 0.781, 0.6204], ["Si", 0.8503, 0.0524, 0.3037], ["O", 0.0794, 0.4988, 0.4385], ["O", 0.4466, 0.0334, 0.0991], ["O", 0.6329, 0.6424, 0.6202], ["O", 0.5797, 0.5897, 0.982], ["O", 0.3571, 0.2392, 0.1663], ["O", 0.0812, 0.6114, 0.7794]]}, "run_times": ["r²SCAN and HSE06 on the channel in our DFT code, 2 runs (3 to 12 atoms): 8 to 30 s each on 16 vCPUs (AMD EPYC, Intel Xeon).", "melt, quench and vibrations of the glass with PET-MAD, 6 runs (121 atoms): 1,973 to 2,787 s each on 4 vCPUs (AMD EPYC).", "r²SCAN relaxation of the glass in our DFT code, 6 runs (121 atoms): 88 to 274 s each on 16 vCPUs (AMD EPYC).", "levels of the glass in our DFT code, once with HSE06 and twice with dielectric-dependent PBE0, 6 runs (121 atoms): 221 to 248 s each on 16 vCPUs (AMD EPYC).", "melt and quench of the film with PET-MAD, 16 runs (144 atoms): 880 to 1,830 s each on 4 vCPUs (AMD EPYC, Intel Xeon).", "relaxation of the sheet on the film with PET-MAD and D3, 16 runs (180 atoms): 346 to 1,349 s each on 4 vCPUs (AMD EPYC, Intel Xeon).", "r²SCAN+rVV10 relaxation of the stack in our DFT code, 16 runs (180 atoms): 44 to 125 s each on 16 vCPUs (AMD EPYC, Intel Xeon)."]}